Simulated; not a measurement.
{"series": "Ni(EtCp)2* → Ni(cyclo[C(CHCH3)CHCHCHCH])(EtCp)* + H* (EtCp is ethylcyclopentadienyl, C7H9) on δ-Ni₂Si(100)", "what_changes": "the layer that covers the face", "about": "These values are gathered from the members' own records, and the series may have further members that aren't given here. A pair of members is compared in the methods that have both. The methods disagree on it if two put it in opposite orders, each by more than any stated margin, and it's otherwise too close to tell if one is within that margin. Signs are counted likewise. A percentage is null where the mean size is within the margin. Agreement between methods doesn't show that they're right.", "quantities": [{"quantity": "the top above the free molecule, in eV", "methods_and_checks": ["Plane-wave PAW DFT. rev-vdW-DF2 made the structures and vibrations, from starts that learned potentials proposed, and r²SCAN+rVV10, optB88-vdW and RPBE are single points on those structures. optB88-vdW is close kin to rev-vdW-DF2, so their agreement shows little. RPBE has no dispersion, so it binds large fragments too weakly, to the slab and to each other. A star marks what is adsorbed. Energies are electronic, with no zero-point energy unless they say so. PET-MAD ran with D3 dispersion. A covered cell keeps its whole layer, and no barrier to getting through that is counted. Against 15 barriers of small molecules on Ru, Rh, Ir and NiAl, derived from measurements (three are those of functionals that match molecular beams, one of them RPBE), the mean absolute error was 0.41 eV (46% of the mean size) in rev-vdW-DF2, 0.50 (55%) in r²SCAN+rVV10, 0.35 (39%) in optB88-vdW and 0.16 (18%) in RPBE. On average rev-vdW-DF2 put the 7 from the gas 0.56 eV (77%) too low, the 5 splittings on the surface 0.29 eV (31%) too low and the 3 recombinations 0.28 eV (22%) too high. In rev-vdW-DF2, 29 differences between them of over 0.2 eV (0.87 on average) were 58% off, and 86% had the right sign. So rev-vdW-DF2 missed our pass mark (0.2 eV and 25%, with differences under 50% off and 85% right in sign). RPBE met it. Trends between faces are barely tested. No measured case had a halogen, a precursor or a large ligand, or was on Mo or a silicide. That check is of clean faces. Among spectators only two values were checked, water's binding among O on Ru and CO's barrier to burning among O on Rh (with 0.44 of a layer, against the measured 0.5), and the mean absolute error was 0.18 eV (20% of the mean size) in rev-vdW-DF2, 0.33 (37%) in r²SCAN+rVV10, 0.18 (21%) in optB88-vdW and 0.27 (30%) in RPBE. These are too few for a pass."], "members": [{"member": "none", "rev-vdW-DF2": -1.49, "r²SCAN+rVV10": -1.39, "optB88-vdW": -1.42, "RPBE": 0.23}, {"member": "Ni*, 36 in the cell, or 22.9 a nm²", "note": "Its own record lists doubts.", "rev-vdW-DF2": -2.27, "r²SCAN+rVV10": -1.93, "optB88-vdW": -2.18, "RPBE": 0.02}], "agreement": {"margin": 0.05, "all methods but RPBE": {"on_each_member's_sign": {"agree": 2, "disagree": 0}, "on_each_pair's_order": {"agree": 1, "disagree": 0}}, "all methods": {"on_each_member's_sign": {"agree": 0, "disagree": 1, "too_close_to_tell": 1}, "on_each_pair's_order": {"agree": 1, "disagree": 0}}, "r²SCAN+rVV10 against rev-vdW-DF2": {"on_each_member's_sign": {"agree": 2, "disagree": 0}, "on_each_pair's_order": {"agree": 1, "disagree": 0}, "mean_difference": 0.22, "mean_absolute_difference_as_percent_of_the_mean_size": 11.7, "mean_absolute_difference_in_changes_between_members_as_percent_of_their_mean_size": 30.8}, "optB88-vdW against rev-vdW-DF2": {"on_each_member's_sign": {"agree": 2, "disagree": 0}, "on_each_pair's_order": {"agree": 1, "disagree": 0}, "mean_difference": 0.08, "mean_absolute_difference_as_percent_of_the_mean_size": 4.3, "mean_absolute_difference_in_changes_between_members_as_percent_of_their_mean_size": 2.6}, "RPBE against rev-vdW-DF2": {"on_each_member's_sign": {"agree": 0, "disagree": 1, "too_close_to_tell": 1}, "on_each_pair's_order": {"agree": 1, "disagree": 0}, "mean_difference": 2.0, "mean_absolute_difference_as_percent_of_the_mean_size": 106.6, "mean_absolute_difference_in_changes_between_members_as_percent_of_their_mean_size": 73.1}}}]}